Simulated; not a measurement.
{"formula": "Y5Sb3", "space_group": "P6_3/mcm", "property": "a calculation that gave no result", "of": {"calculation": "magnetocrystalline anisotropy", "settings": {"functional": "r2SCAN", "self-consistent": false}}, "method": {"name": "magnetocrystalline anisotropy, for the crystal as relaxed in r²SCAN+rVV10", "program": "dft"}, "caution": "The crystal's structure or ground state is in some doubt; see the notes after the results.", "structure": {"cell": {"a": 8.953, "c": 6.298}, "sites": [["Y", "4d", "1/3", "2/3", 0], ["Y", "6g", 0.2485, 0, 0.25], ["Sb", "6g", 0.6125, 0, 0.25]], "relaxed_in": "r²SCAN+rVV10", "starting_structure": "a calculated one from the Materials Project"}, "ground_state": {"method": "r²SCAN+rVV10", "program": "dft", "energy_above_hull_meV_per_atom": 0, "magnetic_order": "ferromagnetic", "kind_of_order_is_decided_in_this_method": false}, "notes_on_the_results": {"notes": ["The anisotropy is not settled, since the spins' response to spin–orbit coupling could not be solved.", "The remaining notes are on the crystal's structure and ground state.", "Learned potentials relaxed some other structures of this formula and put them higher, and DFT didn't calculate them, so one may still be lower.", "The magnetic order is undecided, since the lowest states are too close to rank with confidence. DFT often gives a metal weak moments that the real one lacks, so this one's may not be real."]}, "run_times": {"this_calculation": ["r²SCAN single point with force-theorem magnetic anisotropy, stopped by an error (16 atoms, 150 k-points, spin-polarised): 77 s on 16 vCPUs (AMD EPYC)."]}}